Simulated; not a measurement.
{"step": "CuH* + H* → Cu* + H2*", "face": "η₂-CuAl(001)", "about": "Part of a network of reactions for the thermal atomic layer deposition of CuAl on itself. The slab was cut from the crystal at rev-vdW-DF2's lattice (a = 12.064, b = 4.085, c = 6.914 Å), and is 11.3 Å thick, with its lowest 70% of atoms held and Al and Cu outermost. That cell is monoclinic, with β = 124.9°. In rev-vdW-DF2 it had the lowest surface energy of 43 endings of 6 low-index faces that aren't polar, each in its smallest cell, at chemical potentials midway between those of the film's equilibria with its two neighbouring solids. In rev-vdW-DF2's tests of this slab with Cl, CO and an adatom, a finer k-mesh than the energies' moved an energy of adsorption by up to 0.02 eV (1.6%), a wider cell (where the site was the same) by 0.01 eV (1.1%), and more held layers by 0.05 eV (3.6%), where the percentages are of those energies' mean size. The film is taken to be this form of the crystal, though it may grow in another, or be amorphous.", "method": "Plane-wave PAW DFT in our DFT code. rev-vdW-DF2 made the structures and vibrations, from starts that learned potentials proposed, and r²SCAN+rVV10, optB88-vdW and RPBE are single points on those structures. optB88-vdW is close kin to rev-vdW-DF2, so their agreement shows little, and RPBE has no dispersion, so it binds large fragments too weakly. A star marks what is adsorbed. Each fragment is alone in its cell on a clean face, where a film that grows is crowded and rough. Energies are electronic, with no zero-point energy unless they say so. The slab is Al60Cu55, with its lowest 80 atoms held, in a cell of 1.23 nm² by 27.5 Å, with a dipole correction. Its k-mesh is 2×2 shifted for structures and 3×3 shifted for energies, which are extrapolated from a Gaussian smearing of 0.2 eV. Each energy had a search for lower electronic states. rev-vdW-DF2's also tested for a magnet, and the other methods have spin only where it found one. Wavenumbers are with the slab held still, so by the reduced mass the stretch of a bond to one of its atoms is too low, by up to about half where that atom is much the lighter. Reactants and products are each at their lowest found, and apart, from runs that aren't among those timed here. For a metal complex that any cycle doses, a whole silane, H2, O2, O3 and N2O, that is only among the forms in which it lands from the gas. Atoms count as bonded within 1.22 times the sum of their covalent radii plus 0.1 Å, and hollows of different stacking aren't told apart.", "search": "The learned potential PET-MAD began 18 scans and 40 guesses with the bonds half made, and refined the lowest. Another learned potential climbed from 32 copies of the lowest tops. DFT tried 1 of the lowest paths, and a lower one may exist. Moves between sites and conformers are taken to be faster than the step. One calculator jumped between all these structures, which is the likely cause of any warning on its trajectory's energy.", "known_errors": ["Against 15 barriers of small molecules on Ru, Rh, Ir and NiAl, derived from measurements (three are those of functionals that match molecular beams, one of them RPBE), the mean absolute error was 0.41 eV (46% of the mean size) in rev-vdW-DF2, 0.50 (55%) in r²SCAN+rVV10, 0.35 (39%) in optB88-vdW and 0.16 (18%) in RPBE. On average rev-vdW-DF2 put the 7 from the gas 0.56 eV (77%) too low, the 5 splittings on the surface 0.29 eV (31%) too low and the 3 recombinations 0.28 eV (22%) too high. In rev-vdW-DF2, 29 differences between them of over 0.2 eV (0.87 on average) were 58% off, and 86% had the right sign. So rev-vdW-DF2 missed our pass mark (0.2 eV and 25%, with differences under 50% off and 85% right in sign). RPBE met it. Trends between faces are barely tested. No measured case had a halogen, a precursor or a large ligand, or was on Mo or a silicide.", "In all 26 whole reactions that were checked against tabulated enthalpies (of metal halides, carbonyls and RuO₄), all four methods put the way from the gaseous precursor to the film too far uphill, by a mean 1.6 to 1.9 eV a molecule (47% to 57% of the mean size). Their spread doesn't show this error, and how it's shared among the steps is unknown.", "A random 162 steps were searched again on PET-MAD alone, about three times as hard and from another seed. In rev-vdW-DF2 its top was over 0.1 eV lower (about 14% of a typical barrier) in 24, and that much higher in 11. Only 10 of the lower ones were converged saddles that lead to the products, and those were at most 0.5 eV lower.", "As a test of the program alone, VASP made r²SCAN+rVV10 single points on the same structures for 1099 steps of smaller fragments without spin. Its barriers differed from our DFT code's by a mean 0.004 eV (0.6% of their mean size), and by at most 0.03."], "outcome": "The top is a saddle that was converged on DFT's forces, with a negative curvature along its mode. DFT relaxations from its two sides gave the structures before and after it. Those could stop at 0.05 eV/Å, so either may be a shelf and no true minimum. It's the highest point of a path of several stages, not all of which DFT followed.", "top_above_the_reactants_eV": {"rev-vdW-DF2": 0.88, "r²SCAN+rVV10": 0.82, "optB88-vdW": 1.01, "RPBE": 0.89, "range": "0.19 eV, 21% of their mean size (0.19 eV without RPBE)"}, "reaction_energy_eV": {"rev-vdW-DF2": 0.89, "r²SCAN+rVV10": 1.08, "optB88-vdW": 0.92, "RPBE": 0.79, "range": "0.29 eV, 32% of their mean size (0.19 eV without RPBE)", "signs": "agree"}, "rates": {"about": "By transition-state theory, at kT/h over the highest in free energy of the top and the two sides, with no tunnelling, diffusion or count of equivalent paths. Where two fragments meet, a constant is per site, and is to be multiplied by both coverages. The adsorbate's atoms vibrate harmonically on a rigid slab, with imaginary modes and those under 50 cm⁻¹ raised to that, which understates the entropy of what is loosely bound.", "°C": [200, 300, 400], "forward": {"rev-vdW-DF2_zero_point_change_to_the_top_eV": -0.05, "rev-vdW-DF2_prefactor_over_the_top_at_300_°C_per_s": "1.0e+13", "log10_rate_constant_per_s": {"rev-vdW-DF2": [4.1, 5.7, 6.8], "r²SCAN+rVV10": [4.1, 6.3, 7.3], "optB88-vdW": [2.8, 4.6, 5.9], "RPBE": [4.0, 5.6, 6.8], "range": [1.3, 1.7, 1.4], "range_without_RPBE": [1.3, 1.7, 1.4]}}, "backward": {"rev-vdW-DF2_zero_point_change_to_the_top_eV": -0.01, "rev-vdW-DF2_prefactor_over_the_top_at_300_°C_per_s": "4.3e+10", "log10_rate_constant_per_s": {"rev-vdW-DF2": [11.0, 10.8, 10.7], "r²SCAN+rVV10": [13.0, 13.0, 12.6], "optB88-vdW": [9.9, 9.9, 9.9], "RPBE": [9.7, 9.8, 9.8], "range": [3.3, 3.2, 2.8], "range_without_RPBE": [3.1, 3.1, 2.7]}}}, "in_rev-vdW-DF2": {"apart": {"CuH*": "Cu to 3 Al and 2 Cu; H to 1 Al", "H*": "H to 1 Al", "Cu*": "Cu to 3 Al and 2 Cu", "H2*": "no bond to the slab"}, "along_the_path": {"before": {"eV_against_the_top_on_the_structures_mesh": -1.14, "parting_Cu1–H2_Å": 1.64, "forming_H2–H3_Å": 2.53, "bonded": "Cu to 3 Al and 2 Cu; H to 1 Al (×2)"}, "top": {"eV_against_the_top_on_the_structures_mesh": 0.0, "parting_Cu1–H2_Å": 1.6, "forming_H2–H3_Å": 1.01, "bonded": "Cu to 3 Al and 2 Cu"}, "after": {"eV_against_the_top_on_the_structures_mesh": -0.12, "parting_Cu1–H2_Å": 1.72, "forming_H2–H3_Å": 0.82, "bonded": "Cu to 3 Al and 2 Cu"}}, "at_the_top": {"bonds_to_the_slab_Å": {"Cu1–Al(s)": [2.42, 2.46, 2.54], "Cu1–Cu(s)": [2.5, 2.52]}, "own_bonds_Å": {"Cu1–H2": 1.6, "Cu1–H3": 1.62}, "bader_charge_e": -0.9, "bader_charges_e": {"Cu1": -0.65, "H2": -0.11, "H3": -0.13}, "work_function_eV": {"clean": 4.09, "with_it": 4.21}, "d_band_centre_of_the_bonded_atoms_when_clean_eV": -3.59, "largest_move_of_a_slab_atom_Å": 0.34, "wavenumbers_cm-1": "656i 115 144 168 328 486 654 1589 1684", "structure_Å": "Cu1 0.00 0.00 1.18; H2 1.16 0.60 2.12; H3 1.36 -0.38 1.97; Cu(s) -0.05 -0.03 -1.31; Al(s) 1.09 2.03 0.10; Cu(s) -1.14 -1.89 -0.02; Al(s) -2.17 0.44 0.19; Al(s) 1.38 -1.76 0.15"}}, "notes": ["In r²SCAN+rVV10 the top lies below the reactants or the products, so the barrier is only the rise to the higher of those."], "notes_on_the_results": {"doubts": ["The minimum just before the top, with the reactants side by side, lies 0.25 eV below them apart, so the barrier from there is that much higher."]}, "run_times": ["a search for a fragment's poses with the learned potential PET-MAD (117 atoms): 226 s on 16 vCPUs (Intel Xeon).", "a search for a step's saddles with the learned potential PET-MAD (118 atoms): 2,980 s on 16 vCPUs (Intel Xeon).", "rev-vdW-DF2 search for a saddle and its ends in our DFT code, with the learned potential PET-MAD choosing the steps (118 atoms): 618 s on 16 vCPUs (AMD EPYC).", "rev-vdW-DF2 relaxation of a slab in our DFT code (115 atoms): 109 s on 16 vCPUs (Intel Xeon).", "rev-vdW-DF2 single point on a slab in our DFT code, with a search for lower electronic states, 3 runs (115 to 118 atoms): 61 to 696 s each on 16 vCPUs (Intel Xeon).", "r²SCAN+rVV10 single point on a slab in our DFT code, with a search for lower electronic states, 2 runs (115 to 118 atoms): 171 to 529 s each on 16 vCPUs (AMD EPYC, Intel Xeon).", "optB88-vdW single point on a slab in our DFT code, with a search for lower electronic states, 2 runs (115 to 118 atoms): 94 to 266 s each on 16 vCPUs (AMD EPYC, Intel Xeon).", "RPBE single point on a slab in our DFT code, with a search for lower electronic states, 2 runs (115 to 118 atoms): 43 to 58 s each on 16 vCPUs (AMD EPYC).", "searches for saddles and their ends with a learned potential, and not DFT (118 atoms): 10 s on one shared H100.", "rev-vdW-DF2 force constants of an adsorbate by finite differences in our DFT code (118 atoms): 1,041 s on 16 vCPUs (Intel Xeon)."]}